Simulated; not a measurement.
{"formula": "RbNaTlBi", "space_group": "R3m", "property": "band gap", "method": {"name": "HSE06, without phonons or spin–orbit coupling, but for the values that name the coupling", "program": "dft", "known_error": "In our tests on 56 compounds of Tl, Pb or Bi, HSE06 without spin–orbit coupling missed the measured gap by 0.5 eV on average, and was usually too wide."}, "notes": ["HSE06's band edges were sought on its k-mesh, at points where the ground state's bands lie at or near their edges, and where its own levels pointed to a narrower gap. So a place that symmetry doesn't fix is usually taken from those bands, and is only rough.", "The change that spin–orbit coupling makes to the gap is from HSE06 made self-consistent with it.", "The gap with the coupling is the one to compare with measurement.", "In our tests on 16 gaps under 4 eV, HSE06 with the coupling was 0.2 eV narrower than measured on average, and it can be 1 eV narrower in an ionic crystal.", "Coordinates of k are in the reciprocal axes of the conventional cell.", "The remaining notes are on the crystal's structure and ground state.", "The ground state's two gaps alone don't show whether spin–orbit coupling has inverted the bands."], "caution": "Some of these results are doubtful; see the notes after them.", "values": {"band_gap_eV": 0.71, "gap_type": "indirect", "valence_top_at": "near k = (0.08, 0.08, 1.4)", "conduction_bottom_at": "near k = (0.32, 0, 0.46)", "least_direct_gap_eV": 1.11, "least_direct_gap_at": "near k = (0.22, 0, 0.77)", "band_gap_with_spin_orbit_eV": 0.07, "least_direct_gap_with_spin_orbit_eV": 0.34}, "structure": {"cell": {"a": 5.275, "c": 18.798}, "sites": [["Rb", "3a", 0, 0, 0], ["Na", "3a", 0, 0, 0.4776], ["Tl", "3a", 0, 0, 0.2143], ["Bi", "3a", 0, 0, 0.795]], "relaxed_in": "r²SCAN+rVV10", "starting_structure": "a calculated one from the Alexandria database"}, "ground_state": {"method": "r²SCAN+rVV10", "program": "dft", "energy_above_hull_meV_per_atom": 28, "band_gap_eV": 0.59, "band_gap_with_spin_orbit_eV": 0.05, "magnetic_order": "none"}, "notes_on_the_results": {"notes": ["In so narrow a gap the coupling may have inverted the bands, which this calculation doesn't check."]}, "run_times": {"this_property": ["HSE06 single point with band energies (4 atoms, 108 k-points, bands at 5 k-points): 34 s on 16 vCPUs (Intel Xeon).", "HSE06+SOC single point with band energies, 3 runs (4 atoms, 108 k-points): from 4.1 min (bands at 15 k-points) to 5.8 min (bands at 14 k-points) on 16 vCPUs (Intel Xeon), summing to 15 min.", "Together these used 4.1 vCPU-hours."]}}